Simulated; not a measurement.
{"formula": "TaVW", "space_group": "Imma", "property": "optical response and colour of a metal", "method": {"name": "r²SCAN", "program": "dft", "known_error": "In our tests on 21 metals, its reflectance near 633 nm missed the measured one by 4 percentage points in the median, but by 19 to 28 in copper, TiN and AuAl₂, and in an earlier test by 38 in VN."}, "notes": ["The spectrum is that of independent particles, without local fields or spin–orbit coupling. The free electrons' damping isn't calculated, but taken as 0.1 eV. The transitions between bands are smeared by 0.1 eV, and their lifetimes, which would smooth peaks and dips, are left out.", "A reflectance is a flat surface's at normal incidence, and the colour is that of its mirror reflection in daylight. They and ε are means over polarisations. The film is free-standing and has that mean ε, and the sunlight is AM1.5G. The sphere is far smaller than the wavelength, and a value for a range is a mean over photon energy.", "The lowest plasmon is taken as the first energy at which ε₁ rises through zero with an ε₂ under 2, or under 5 if that zero is sharp. The strongest peak of energy loss can lie far higher. Over 8 eV ε₁ often grazes zero, so the plasmon can be many eV wide, and another zero could have counted. Its energy hasn't been tested against measurement."], "values": {"unscreened_plasma_energy_of_free_electrons_eV": 4.38, "least_unscreened_plasma_energy_over_polarisations_eV": 4.11, "polarisation_of_plasmon_and_onset": "along b", "lowest_plasmon_eV": 22.55, "interband_onset_eV": null, "reflectance_percent": {"450 nm": 62, "550 nm": 62, "633 nm": 60, "650 nm": 59}, "permittivity_at_633_nm": {"ε1": 13, "ε2": 38}, "interband_ε2": {"0.5 eV": 19, "0.75 eV": 15, "1 eV": 26, "1.25 eV": 32, "1.5 eV": 34, "2 eV": 37, "3 eV": 22, "5 eV": 14}, "colour_CIELAB": {"L*": 82, "a*": 0, "b*": -1, "C*": 1}, "sunlight_absorbed_by_an_opaque_piece_percent": 41, "daylight_through_a_10_nm_film_percent": 11, "width_of_hyperbolic_range_eV": 0.0, "absorption_of_a_small_sphere_in_water_um2_per_um3": {"400 to 700 nm": 8.2, "700 to 1350 nm": 2.8}, "mean_interband_ε2_from_800_to_2500_nm": 25}, "structure": {"cell": {"a": 5.106, "b": 5.2, "c": 7.267}, "sites": [["Ta", "4e", 0, 0.25, 0.6249], ["V", "4c", 0.25, 0.25, 0.25], ["W", "4a", 0, 0, 0]], "relaxed_in": "r²SCAN", "starting_structure": "a calculated one, made by putting other elements into a structure from the Materials Project or the Crystallography Open Database and relaxing it with the learned potential PET-OMat"}, "ground_state": {"method": "r²SCAN", "program": "dft", "energy_above_hull_meV_per_atom": 12, "magnetic_order": "none"}, "notes_on_the_results": {"notes": ["The free electrons' plasma energy is 4.38 eV (4.1 along a, 4.7 along b and 4.3 along c). The plasmon is given for light polarised along b, where the crystal conducts best. That polarisation's ε₁ first rises through zero at 0.73 eV, but with an ε₂ of 22 that is too damped to count as a plasmon. The lowest zero that is sharp, or has little loss, is the plasmon at 22.55 eV.", "Up to 8 eV, the mean ε₂ of the transitions between bands has local peaks of 37 at 2.1 eV and 15 at 5.2 eV. For light polarised along b, the ε₂ of the transitions between bands is already over 1 at 0.3 eV, the lowest energy that is looked at, so no onset is given. A clear window, in which it stays under 1 just above the plasmon, is looked for only where the plasmon lies under 5 eV.", "At 633 nm, depending on the polarisation, it reflects 62% along a, 59% along b and 59% along c, a contrast of 4 points by the unrounded values.", "The absorption of a small sphere of it in water has no strong, clear peak between 0.5 and 5 eV, but rises to 34 μm² per μm³ by 5 eV. The sphere's plasmon needs ε₁ near −3.5 and a small ε₂.", "From 2.52 eV to 2.87 eV, ε₁ is negative for one polarisation and positive for another, and that is the widest of several such stretches. But to count as hyperbolic it has to be larger in size than ε₂ in both, and no such range is 0.05 eV wide. Within that stretch it comes nearest at 2.72 eV, where ε is −6.0 + 32i along a, 1.8 + 27i along b and −6.3 + 31i along c."]}, "run_times": {"this_property": ["r²SCAN single point with independent-particle optics (6 atoms, 576 k-points, 288-point k-mesh for the optics, 102 bands, k·p interpolation between the k-points): 78 s on 4 vCPUs (AMD EPYC)."]}}